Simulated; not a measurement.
{"formula": "RbFeZrS3", "space_group": "Cmcm", "property": "electric field gradients and quadrupole couplings", "method": {"name": "r²SCAN", "program": "dft", "known_error": "In our tests on 74 crystals, none a known magnet or with a U, 83 quadrupole couplings lay typically 10% from the measured ones, but small ones can be far off, and in four salts with nearly degenerate d orbitals Fe's Mössbauer splittings were mostly 1.6 to 3 times too large."}, "notes": ["The gradients are for atoms at rest. Vzz is the tensor's principal value of largest size. A coupling is the size of eQVzz/h, for the isotope's tabulated quadrupole moment Q (Stone, IAEA, INDC(NDS)-0833, 2021). A site's number counts its element's sites in the structure's order.", "The gradients are those of the magnetic state, whose order, uneven filling of the orbitals or slight distortion can give a site a gradient or an asymmetry that the structure's symmetry forbids. Where it makes a site's atoms differ, the largest is given. An NQR line leaves out the hyperfine field of that order, which would split it.", "The remaining notes are on the crystal's structure and ground state.", "Without a U, r²SCAN can turn an insulating sulfide or selenide with moments into a metal, as r²SCAN did GaV₄S₈ in our tests, though most such metals had no gap in HSE06 either.", "r²SCAN can give a metal moments that are too large, or that the real one lacks, and can choose the wrong order."], "caution": "Some of these results are doubtful; see the notes after them.", "values": {"sites": {"Rb": {"Vzz_1e21_V_per_m2": 3.75, "asymmetry": 0.81, "Vzz_axis": "along a", "isotope": "87Rb", "quadrupole_coupling_size_MHz": 12.1, "highest_NQR_line_MHz": 6.67}, "Fe": {"Vzz_1e21_V_per_m2": 3.79, "asymmetry": 0.38}, "Zr": {"Vzz_1e21_V_per_m2": -2.15, "asymmetry": 0.84, "isotope": "91Zr", "quadrupole_coupling_size_MHz": 9.17, "highest_NQR_line_MHz": 2.49}, "S1": {"Vzz_1e21_V_per_m2": -1.45, "asymmetry": 0.47, "isotope": "33S", "quadrupole_coupling_size_MHz": 2.44, "highest_NQR_line_MHz": 1.26}, "S2": {"Vzz_1e21_V_per_m2": 1.27, "asymmetry": 0.39, "isotope": "33S", "quadrupole_coupling_size_MHz": 2.13, "highest_NQR_line_MHz": 1.09}}}, "structure": {"cell": {"a": 3.77, "b": 14.923, "c": 9.809}, "sites": [["Rb", "4c", 0, 0.2574, 0.25], ["Fe", "4c", 0, 0.5306, 0.25], ["Zr", "4a", 0, 0, 0], ["S", "4c", 0, 0.9379, 0.25], ["S", "8f", 0, 0.3847, 0.5554]], "relaxed_in": "r²SCAN", "starting_structure": "a calculated one from the Alexandria database"}, "ground_state": {"method": "r²SCAN", "program": "dft", "energy_above_hull_meV_per_atom": 0, "magnetic_order": "ferromagnetic", "kind_of_order_is_decided_in_this_method": false}, "notes_on_the_results": {"notes": ["At Fe, Zr, S1 and S2, a coarser mesh of k-points may change the gradient by up to a quarter, or by 0.04 × 10²¹ V/m² where it is small.", "Where the asymmetry is near 1, Vzz's sign and axis say little.", "The remaining notes are on the crystal's structure and ground state.", "The magnetic order is undecided, since the lowest states are too close to rank with confidence.", "The gap depends on the order: in r²SCAN and on the same k-points, another state, with opposed spins and no net moment, has a gap of 0.27 eV."]}, "run_times": {"this_property": ["r²SCAN single point with electric field gradients, 2 runs (12 atoms, spin-polarised): 40 s (320 k-points) and 58 s (864 k-points) on 16 vCPUs (Intel Xeon)."]}}